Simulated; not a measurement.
{"material": "amorphous Y₀.₇B₀.₃O₁.₀₉N₀.₂₇ on 4H-SiC", "family": "amorphous insulators on GaN and silicon carbide", "design": {"channel": "4H-SiC", "host": "Y", "guest": "B", "share": 0.3, "nitrogen": 0.2}, "what": "one periodic stack of amorphous Y₀.₇B₀.₃O₁.₀₉N₀.₂₇ and 4H-SiC(0001), with two interfaces", "formula": "Y31B13C120H24N14O57Si120", "method": "Quenched from the melt with the learned potential PET-MAD, and partly relaxed in r²SCAN with the channel's inner planes held. The barriers use this stack's line-up, HSE06 edges for the channel, and dielectric-dependent PBE0 edges for the vibrating glass. The channel is two mirrored halves, whose backs are capped with hydrogen and face each other across a gap.", "check_against_measurements": {"summary": "Barriers for holes were compared with 18 photoemission values from three groups, mostly of simple oxides on GaN. A change of insulator within one group's values was 0.63 eV off, against 1.03 eV for predicting no change, but among the metal oxides alone it was hardly better than predicting no change. Barriers for electrons failed the same check (1.6 eV off, no better than no change), and oxynitrides, the interface's own dipole and the other properties are unchecked.", "properties": {"barrier for holes": {"bar": "missed, with an error in a change of 0.63 eV, where 0.5 was allowed and predicting no change gives 1.03", "least_change_taken_as_resolved": "0.65 eV"}}, "failed": {"barrier for electrons": "an error in a change of 1.63 eV, against a bar of 0.50 and 1.60 for predicting no change"}}, "known_limit": "Against 12 measured cases on GaN and SiC, ten of this method's conduction edges were within about 0.8 eV, as often high as low. MgO's was about 3 eV too low, and that of an oxide of Al and Ti 1.5 eV too high. So a change in the barrier for electrons between insulators was no better than predicting none.", "caveats": ["By our own rule, a cell is partly crystallised if its cations' strongest Bragg peak is over half a perfect crystal's. Glassy ones have 0.15 to 0.4 of it, and some lie between.", "The hybrid's gaps of these glasses can miss those of real films by about 2 eV either way. Silica's is 9.9 eV against a measured 8.9 (Afanas'ev and Stesmans, 2000), and MgO's barriers on GaN are 2.3 eV for holes and 0.1 for electrons, against a measured 1.2 and 2.8 (Supardan and colleagues, 2019)."], "quench_ps": 13.8, "partly_crystallised": false, "strongest_bragg_peak_of_the_cations": 0.176, "barriers_ev": {"electrons": -0.314, "holes": 2.297}, "r2scan_gap_at_one_k_point_ev": 1.106, "largest_force_left_ev_angstrom": 0.8, "structure_from_learned_potential": {"lattice_angstrom": [[9.228, 5.328, 0.0], [-9.228, 5.328, 0.0], [0.0, 0.0, 47.235]], "sites_fractional": [["Si", 0.9999, 0.496, 0.5814], ["Si", 0.1648, 0.8261, 0.5833], ["Si", 0.9984, 0.0039, 0.5812], ["Si", 0.1745, 0.3376, 0.5792], ["Si", 0.334, 0.6661, 0.5801], ["Si", 0.3302, 0.1632, 0.5811], ["Si", 0.5027, 0.5, 0.5758], ["Si", 0.6665, 0.8365, 0.5795], ["Si", 0.5001, 0.0036, 0.5803], ["Si", 0.6634, 0.3401, 0.5787], ["Si", 0.8323, 0.6722, 0.5807], ["Si", 0.8328, 0.1699, 0.5789], ["C", 0.1655, 0.6629, 0.5674], ["C", 0.3307, 0.9968, 0.5678], ["C", 0.1665, 0.167, 0.567], ["C", 0.3371, 0.5031, 0.5656], ["C", 0.4991, 0.836, 0.567], ["C", 0.4962, 0.33, 0.5653], ["C", 0.668, 0.6699, 0.5658], ["C", 0.8332, 0.0029, 0.5666], ["C", 0.6659, 0.1721, 0.5671], ["C", 0.8343, 0.5037, 0.5677], ["C", 0.001, 0.8364, 0.5684], ["C", 0.0031, 0.3336, 0.5667], ["Si", 0.1663, 0.6662, 0.5275], ["Si", 0.3322, 0.9988, 0.5276], ["Si", 0.1662, 0.166, 0.5271], ["Si", 0.3335, 0.5006, 0.5261], ["Si", 0.4993, 0.8339, 0.527], ["Si", 0.4989, 0.3317, 0.526], ["Si", 0.6676, 0.6679, 0.5263], ["Si", 0.8338, 0.0005, 0.5268], ["Si", 0.6661, 0.1676, 0.5268], ["Si", 0.834, 0.5011, 0.5272], ["Si", 0.0006, 0.8341, 0.5278], ["Si", 0.0008, 0.3336, 0.5269], ["C", 0.1667, 0.5, 0.5136], ["C", 0.3333, 0.8333, 0.5136], ["C", 0.1667, 1.0, 0.5136], ["C", 0.3333, 0.3333, 0.5136], ["C", 0.5, 0.6667, 0.5136], ["C", 0.5, 0.1667, 0.5136], ["C", 0.6667, 0.5, 0.5136], ["C", 0.8333, 0.8333, 0.5136], ["C", 0.6667, 1.0, 0.5136], ["C", 0.8333, 0.3333, 0.5136], ["C", 0.0, 0.6667, 0.5136], ["C", 0.0, 0.1667, 0.5136], ["Si", 0.1667, 0.5, 0.4736], ["Si", 0.3333, 0.8333, 0.4736], ["Si", 0.1667, 1.0, 0.4736], ["Si", 0.3333, 0.3333, 0.4736], ["Si", 0.5, 0.6667, 0.4736], ["Si", 0.5, 0.1667, 0.4736], ["Si", 0.6667, 0.5, 0.4736], ["Si", 0.8333, 0.8333, 0.4736], ["Si", 0.6667, 1.0, 0.4736], ["Si", 0.8333, 0.3333, 0.4736], ["Si", 0.0, 0.6667, 0.4736], ["Si", 0.0, 0.1667, 0.4736], ["C", 0.1667, 0.6667, 0.4602], ["C", 0.3333, 0.0, 0.4602], ["C", 0.1667, 0.1667, 0.4602], ["C", 0.3333, 0.5, 0.4602], ["C", 0.5, 0.8333, 0.4602], ["C", 0.5, 0.3333, 0.4602], ["C", 0.6667, 0.6667, 0.4602], ["C", 0.8333, 0.0, 0.4602], ["C", 0.6667, 0.1667, 0.4602], ["C", 0.8333, 0.5, 0.4602], ["C", 0.0, 0.8333, 0.4602], ["C", 0.0, 0.3333, 0.4602], ["Si", 0.1667, 0.6667, 0.4202], ["Si", 0.3333, 0.0, 0.4202], ["Si", 0.1667, 0.1667, 0.4202], ["Si", 0.3333, 0.5, 0.4202], ["Si", 0.5, 0.8333, 0.4202], ["Si", 0.5, 0.3333, 0.4202], ["Si", 0.6667, 0.6667, 0.4202], ["Si", 0.8333, 0.0, 0.4202], ["Si", 0.6667, 0.1667, 0.4202], ["Si", 0.8333, 0.5, 0.4202], ["Si", 0.0, 0.8333, 0.4202], ["Si", 0.0, 0.3333, 0.4202], ["C", 1.0, 0.5, 0.407], ["C", 0.1667, 0.8333, 0.407], ["C", 0.0, 0.0, 0.407], ["C", 0.1667, 0.3333, 0.407], ["C", 0.3333, 0.6667, 0.407], ["C", 0.3333, 0.1667, 0.407], ["C", 0.5, 0.5, 0.407], ["C", 0.6667, 0.8333, 0.407], ["C", 0.5, 1.0, 0.407], ["C", 0.6667, 0.3333, 0.407], ["C", 0.8333, 0.6667, 0.407], ["C", 0.8333, 0.1667, 0.407], ["Si", 1.0, 0.5, 0.3669], ["Si", 0.1667, 0.8333, 0.3669], ["Si", 0.0, 0.0, 0.3669], ["Si", 0.1667, 0.3333, 0.3669], ["Si", 0.3333, 0.6667, 0.3669], ["Si", 0.3333, 0.1667, 0.3669], ["Si", 0.5, 0.5, 0.3669], ["Si", 0.6667, 0.8333, 0.3669], ["Si", 0.5, 1.0, 0.3669], ["Si", 0.6667, 0.3333, 0.3669], ["Si", 0.8333, 0.6667, 0.3669], ["Si", 0.8333, 0.1667, 0.3669], ["C", 0.1667, 0.6667, 0.3536], ["C", 0.3333, 0.0, 0.3536], ["C", 0.1667, 0.1667, 0.3536], ["C", 0.3333, 0.5, 0.3536], ["C", 0.5, 0.8333, 0.3536], ["C", 0.5, 0.3333, 0.3536], ["C", 0.6667, 0.6667, 0.3536], ["C", 0.8333, 0.0, 0.3536], ["C", 0.6667, 0.1667, 0.3536], ["C", 0.8333, 0.5, 0.3536], ["C", 0.0, 0.8333, 0.3536], ["C", 0.0, 0.3333, 0.3536], ["H", 0.1667, 0.6667, 0.3309], ["H", 0.3333, 0.0, 0.3309], ["H", 0.1667, 0.1667, 0.3309], ["H", 0.3333, 0.5, 0.3309], ["H", 0.5, 0.8333, 0.3309], ["H", 0.5, 0.3333, 0.3309], ["H", 0.6667, 0.6667, 0.3309], ["H", 0.8333, 0.0, 0.3309], ["H", 0.6667, 0.1667, 0.3309], ["H", 0.8333, 0.5, 0.3309], ["H", 0.0, 0.8333, 0.3309], ["H", 0.0, 0.3333, 0.3309], ["Si", 0.0003, 0.5113, 0.9989], ["Si", 0.1723, 0.8423, 0.0015], ["Si", 0.0024, 0.0033, 0.9981], ["Si", 0.1635, 0.337, 0.0002], ["Si", 0.3256, 0.6672, 1.0], ["Si", 0.3346, 0.1775, 0.9997], ["Si", 0.497, 0.5103, 0.9967], ["Si", 0.6723, 0.8386, 0.0008], ["Si", 0.5034, 0.9985, 0.999], ["Si", 0.6636, 0.3336, 0.9996], ["Si", 0.8346, 0.6721, 0.9998], ["Si", 0.8358, 0.1722, 0.9988], ["C", 0.1662, 0.6731, 0.0143], ["C", 0.3404, 0.0099, 0.0128], ["C", 0.1654, 0.1699, 0.0129], ["C", 0.3307, 0.5028, 0.0129], ["C", 0.5002, 0.8325, 0.013], ["C", 0.5001, 0.3423, 0.0124], ["C", 0.6671, 0.67, 0.0128], ["C", 0.8373, 0.0063, 0.0128], ["C", 0.6675, 0.1674, 0.0123], ["C", 0.8306, 0.503, 0.013], ["C", 0.0015, 0.8378, 0.0131], ["C", 0.9984, 0.3397, 0.0127], ["Si", 0.1664, 0.6673, 0.0535], ["Si", 0.3353, 0.0022, 0.053], ["Si", 0.1662, 0.1669, 0.053], ["Si", 0.3332, 0.5004, 0.0529], ["Si", 0.4999, 0.833, 0.0531], ["Si", 0.5, 0.3355, 0.0526], ["Si", 0.6663, 0.6664, 0.0529], ["Si", 0.8345, 0.0014, 0.053], ["Si", 0.6669, 0.1666, 0.0528], ["Si", 0.8328, 0.5006, 0.0529], ["Si", 0.9999, 0.834, 0.0531], ["Si", 0.9995, 0.3344, 0.0529], ["C", 0.1667, 0.5, 0.0665], ["C", 0.3333, 0.8333, 0.0665], ["C", 0.1667, 1.0, 0.0665], ["C", 0.3333, 0.3333, 0.0665], ["C", 0.5, 0.6667, 0.0665], ["C", 0.5, 0.1667, 0.0665], ["C", 0.6667, 0.5, 0.0665], ["C", 0.8333, 0.8333, 0.0665], ["C", 0.6667, 1.0, 0.0665], ["C", 0.8333, 0.3333, 0.0665], ["C", 0.0, 0.6667, 0.0665], ["C", 0.0, 0.1667, 0.0665], ["Si", 0.1667, 0.5, 0.1066], ["Si", 0.3333, 0.8333, 0.1066], ["Si", 0.1667, 1.0, 0.1066], ["Si", 0.3333, 0.3333, 0.1066], ["Si", 0.5, 0.6667, 0.1066], ["Si", 0.5, 0.1667, 0.1066], ["Si", 0.6667, 0.5, 0.1066], ["Si", 0.8333, 0.8333, 0.1066], ["Si", 0.6667, 1.0, 0.1066], ["Si", 0.8333, 0.3333, 0.1066], ["Si", 0.0, 0.6667, 0.1066], ["Si", 0.0, 0.1667, 0.1066], ["C", 0.1667, 0.6667, 0.12], ["C", 0.3333, 0.0, 0.12], ["C", 0.1667, 0.1667, 0.12], ["C", 0.3333, 0.5, 0.12], ["C", 0.5, 0.8333, 0.12], ["C", 0.5, 0.3333, 0.12], ["C", 0.6667, 0.6667, 0.12], ["C", 0.8333, 0.0, 0.12], ["C", 0.6667, 0.1667, 0.12], ["C", 0.8333, 0.5, 0.12], ["C", 0.0, 0.8333, 0.12], ["C", 0.0, 0.3333, 0.12], ["Si", 0.1667, 0.6667, 0.1599], ["Si", 0.3333, 0.0, 0.1599], ["Si", 0.1667, 0.1667, 0.1599], ["Si", 0.3333, 0.5, 0.1599], ["Si", 0.5, 0.8333, 0.1599], ["Si", 0.5, 0.3333, 0.1599], ["Si", 0.6667, 0.6667, 0.1599], ["Si", 0.8333, 0.0, 0.1599], ["Si", 0.6667, 0.1667, 0.1599], ["Si", 0.8333, 0.5, 0.1599], ["Si", 0.0, 0.8333, 0.1599], ["Si", 0.0, 0.3333, 0.1599], ["C", 1.0, 0.5, 0.1731], ["C", 0.1667, 0.8333, 0.1731], ["C", 0.0, 0.0, 0.1731], ["C", 0.1667, 0.3333, 0.1731], ["C", 0.3333, 0.6667, 0.1731], ["C", 0.3333, 0.1667, 0.1731], ["C", 0.5, 0.5, 0.1731], ["C", 0.6667, 0.8333, 0.1731], ["C", 0.5, 1.0, 0.1731], ["C", 0.6667, 0.3333, 0.1731], ["C", 0.8333, 0.6667, 0.1731], ["C", 0.8333, 0.1667, 0.1731], ["Si", 1.0, 0.5, 0.2132], ["Si", 0.1667, 0.8333, 0.2132], ["Si", 0.0, 0.0, 0.2132], ["Si", 0.1667, 0.3333, 0.2132], ["Si", 0.3333, 0.6667, 0.2132], ["Si", 0.3333, 0.1667, 0.2132], ["Si", 0.5, 0.5, 0.2132], ["Si", 0.6667, 0.8333, 0.2132], ["Si", 0.5, 1.0, 0.2132], ["Si", 0.6667, 0.3333, 0.2132], ["Si", 0.8333, 0.6667, 0.2132], ["Si", 0.8333, 0.1667, 0.2132], ["C", 0.1667, 0.6667, 0.2266], ["C", 0.3333, 0.0, 0.2266], ["C", 0.1667, 0.1667, 0.2266], ["C", 0.3333, 0.5, 0.2266], ["C", 0.5, 0.8333, 0.2266], ["C", 0.5, 0.3333, 0.2266], ["C", 0.6667, 0.6667, 0.2266], ["C", 0.8333, 0.0, 0.2266], ["C", 0.6667, 0.1667, 0.2266], ["C", 0.8333, 0.5, 0.2266], ["C", 0.0, 0.8333, 0.2266], ["C", 0.0, 0.3333, 0.2266], ["H", 0.1667, 0.6667, 0.2492], ["H", 0.3333, 0.0, 0.2492], ["H", 0.1667, 0.1667, 0.2492], ["H", 0.3333, 0.5, 0.2492], ["H", 0.5, 0.8333, 0.2492], ["H", 0.5, 0.3333, 0.2492], ["H", 0.6667, 0.6667, 0.2492], ["H", 0.8333, 0.0, 0.2492], ["H", 0.6667, 0.1667, 0.2492], ["H", 0.8333, 0.5, 0.2492], ["H", 0.0, 0.8333, 0.2492], ["H", 0.0, 0.3333, 0.2492], ["O", 0.1996, 0.1351, 0.8422], ["Y", 0.152, 0.0285, 0.886], ["Y", 0.947, 0.6182, 0.6429], ["O", 0.1661, 0.3943, 0.9049], ["Y", 0.3815, 0.9898, 0.7719], ["O", 0.8557, 0.3011, 0.8971], ["O", 0.3305, 0.1878, 0.9645], ["O", 0.5427, 0.0683, 0.6807], ["O", 0.8686, 0.971, 0.6974], ["Y", 0.0192, 0.2748, 0.8686], ["N", 0.6228, 0.2835, 0.9013], ["O", 0.6968, 0.5367, 0.7748], ["Y", 0.3158, 0.6077, 0.7594], ["O", 0.0853, 0.2898, 0.8172], ["O", 0.3268, 0.1598, 0.6152], ["Y", 0.6783, 0.6174, 0.7356], ["O", 0.9875, 0.0836, 0.8962], ["N", 0.8113, 0.0032, 0.7629], ["Y", 0.0063, 0.3715, 0.9391], ["O", 0.1772, 0.425, 0.6723], ["O", 0.8485, 0.1798, 0.7107], ["N", 0.533, 0.7829, 0.8271], ["O", 0.4309, 0.2303, 0.7696], ["Y", 0.6044, 0.618, 0.8103], ["Y", 0.7235, 0.9925, 0.8117], ["N", 0.7501, 0.388, 0.6759], ["N", 0.215, 0.3973, 0.7258], ["Y", 0.3878, 0.5217, 0.6449], ["B", 0.1923, 0.4133, 0.6992], ["B", 0.5829, 0.4339, 0.6283], ["O", 0.0876, 0.1187, 0.6716], ["O", 0.9128, 0.7384, 0.7383], ["B", 0.5124, 0.2593, 0.8418], ["O", 0.6294, 0.9324, 0.9102], ["O", 0.5911, 0.0873, 0.7891], ["Y", 0.31, 0.3504, 0.9339], ["O", 0.187, 0.8624, 0.9671], ["B", 0.83, 0.0782, 0.6915], ["O", 0.8374, 0.6799, 0.9644], ["Y", 0.9724, 0.9055, 0.7779], ["O", 0.311, 0.6664, 0.9656], ["B", 0.5034, 0.3093, 0.9012], ["O", 0.6528, 0.3228, 0.9653], ["O", 0.8448, 0.1736, 0.9632], ["Y", 0.8451, 0.009, 0.9359], ["Y", 0.6406, 0.3148, 0.789], ["O", 0.9869, 0.477, 0.6157], ["Y", 0.7548, 0.8171, 0.6511], ["O", 0.1019, 0.028, 0.7162], ["Y", 0.9782, 0.2371, 0.7529], ["Y", 0.3097, 0.2223, 0.7318], ["O", 0.671, 0.8386, 0.6133], ["Y", 0.9624, 0.5768, 0.7605], ["O", 0.3918, 0.4994, 0.788], ["O", 0.3428, 0.6578, 0.6146], ["O", 0.2116, 0.0059, 0.802], ["O", 0.4969, 0.1377, 0.8498], ["B", 0.6348, 0.4197, 0.6799], ["O", 0.1344, 0.1636, 0.7654], ["O", 0.1552, 0.3344, 0.9653], ["O", 0.7953, 0.0797, 0.6638], ["Y", 0.1344, 0.7125, 0.8255], ["B", 0.1865, 0.0106, 0.8307], ["O", 0.5204, 0.7323, 0.6628], ["B", 0.7788, 0.3769, 0.9022], ["O", 0.1885, 0.8846, 0.911], ["O", 0.0558, 0.4815, 0.8333], ["O", 0.8292, 0.1791, 0.6134], ["O", 0.8064, 0.8357, 0.8084], ["Y", 0.3945, 0.8389, 0.6446], ["N", 0.5703, 0.4601, 0.6571], ["Y", 0.0254, 0.7108, 0.9389], ["O", 0.9962, 0.0186, 0.6165], ["Y", 0.4958, 0.7539, 0.9417], ["O", 0.8006, 0.1298, 0.8485], ["N", 0.3934, 0.0505, 0.7231], ["N", 0.0051, 0.5332, 0.9635], ["O", 0.166, 0.6863, 0.7372], ["Y", 0.1213, 0.8308, 0.7102], ["B", 0.425, 0.7753, 0.8124], ["Y", 0.0155, 0.2218, 0.6396], ["O", 0.0028, 0.7173, 0.7946], ["O", 0.686, 0.8474, 0.9657], ["B", 0.0742, 0.4088, 0.8111], ["O", 0.1431, 0.8943, 0.8483], ["B", 0.6902, 0.8825, 0.7548], ["O", 0.9679, 0.7975, 0.67], ["Y", 0.6676, 0.2403, 0.7156], ["O", 0.8041, 0.3424, 0.7536], ["N", 0.2849, 0.9158, 0.6757], ["Y", 0.2832, 0.2731, 0.8025], ["Y", 0.1705, 0.9893, 0.6435], ["O", 0.1972, 0.3528, 0.6137], ["O", 0.8194, 0.6728, 0.6157], ["O", 0.0779, 0.4508, 0.7824], ["Y", 0.6443, 0.0951, 0.8808], ["O", 0.8546, 0.5207, 0.9093], ["N", 0.1591, 0.8058, 0.6191], ["Y", 0.67, 0.4938, 0.9412], ["O", 0.5138, 0.0168, 0.6153], ["O", 0.501, 0.9774, 0.9641], ["B", 0.0213, 0.0358, 0.6949], ["O", 0.5147, 0.4418, 0.9042], ["Y", 0.6774, 0.1965, 0.644], ["B", 0.4036, 0.0095, 0.694], ["O", 0.5143, 0.4883, 0.6107], ["N", 0.3211, 0.7698, 0.7951], ["O", 0.5746, 0.4057, 0.7087], ["N", 0.5746, 0.754, 0.7478], ["O", 0.9997, 0.9996, 0.9635], ["N", 0.4932, 0.5274, 0.96], ["Y", 0.3601, 0.0321, 0.9415], ["O", 0.6466, 0.3584, 0.6151], ["O", 0.36, 0.1909, 0.9044], ["N", 0.5308, 0.3731, 0.827]]}, "structure_after_r2scan": {"lattice_angstrom": [[9.228, 5.328, 0.0], [-9.228, 5.328, 0.0], [0.0, 0.0, 47.235]], "sites_fractional": [["Si", 0.9989, 0.4953, 0.581], ["Si", 0.1645, 0.8279, 0.5813], ["Si", 0.9986, 0.9988, 0.5807], ["Si", 0.1717, 0.3348, 0.5796], ["Si", 0.3327, 0.6626, 0.5807], ["Si", 0.331, 0.1642, 0.5804], ["Si", 0.5038, 0.4977, 0.5771], ["Si", 0.6638, 0.8363, 0.5801], ["Si", 0.4991, 0.0023, 0.5806], ["Si", 0.664, 0.3366, 0.5786], ["Si", 0.8326, 0.67, 0.5809], ["Si", 0.8352, 0.1689, 0.5795], ["C", 0.1659, 0.662, 0.5674], ["C", 0.3318, 0.9981, 0.5673], ["C", 0.1654, 0.1653, 0.5671], ["C", 0.3371, 0.5001, 0.5665], ["C", 0.4968, 0.834, 0.5674], ["C", 0.4977, 0.3299, 0.5654], ["C", 0.6672, 0.6694, 0.5669], ["C", 0.8327, 0.0005, 0.5671], ["C", 0.6672, 0.1696, 0.5676], ["C", 0.8333, 0.502, 0.5677], ["C", 0.9993, 0.8332, 0.5673], ["C", 0.0028, 0.3331, 0.5667], ["Si", 0.1667, 0.6658, 0.5273], ["Si", 0.3328, 0.9992, 0.5272], ["Si", 0.166, 0.1658, 0.527], ["Si", 0.3337, 0.5001, 0.5265], ["Si", 0.4988, 0.8333, 0.5271], ["Si", 0.4991, 0.3319, 0.526], ["Si", 0.6674, 0.6677, 0.5267], ["Si", 0.8336, 0.0001, 0.527], ["Si", 0.6665, 0.1671, 0.5269], ["Si", 0.8337, 0.5008, 0.5271], ["Si", 0.9998, 0.8334, 0.5272], ["Si", 0.0008, 0.3333, 0.5268], ["C", 0.1667, 0.5, 0.5136], ["C", 0.3333, 0.8333, 0.5136], ["C", 0.1667, 1.0, 0.5136], ["C", 0.3333, 0.3333, 0.5136], ["C", 0.5, 0.6667, 0.5136], ["C", 0.5, 0.1667, 0.5136], ["C", 0.6667, 0.5, 0.5136], ["C", 0.8333, 0.8333, 0.5136], ["C", 0.6667, 1.0, 0.5136], ["C", 0.8333, 0.3333, 0.5136], ["C", 0.0, 0.6667, 0.5136], ["C", 0.0, 0.1667, 0.5136], ["Si", 0.1667, 0.5, 0.4736], ["Si", 0.3333, 0.8333, 0.4736], ["Si", 0.1667, 1.0, 0.4736], ["Si", 0.3333, 0.3333, 0.4736], ["Si", 0.5, 0.6667, 0.4736], ["Si", 0.5, 0.1667, 0.4736], ["Si", 0.6667, 0.5, 0.4736], ["Si", 0.8333, 0.8333, 0.4736], ["Si", 0.6667, 1.0, 0.4736], ["Si", 0.8333, 0.3333, 0.4736], ["Si", 0.0, 0.6667, 0.4736], ["Si", 0.0, 0.1667, 0.4736], ["C", 0.1667, 0.6667, 0.4602], ["C", 0.3333, 0.0, 0.4602], ["C", 0.1667, 0.1667, 0.4602], ["C", 0.3333, 0.5, 0.4602], ["C", 0.5, 0.8333, 0.4602], ["C", 0.5, 0.3333, 0.4602], ["C", 0.6667, 0.6667, 0.4602], ["C", 0.8333, 0.0, 0.4602], ["C", 0.6667, 0.1667, 0.4602], ["C", 0.8333, 0.5, 0.4602], ["C", 0.0, 0.8333, 0.4602], ["C", 0.0, 0.3333, 0.4602], ["Si", 0.1667, 0.6667, 0.4202], ["Si", 0.3333, 0.0, 0.4202], ["Si", 0.1667, 0.1667, 0.4202], ["Si", 0.3333, 0.5, 0.4202], ["Si", 0.5, 0.8333, 0.4202], ["Si", 0.5, 0.3333, 0.4202], ["Si", 0.6667, 0.6667, 0.4202], ["Si", 0.8333, 0.0, 0.4202], ["Si", 0.6667, 0.1667, 0.4202], ["Si", 0.8333, 0.5, 0.4202], ["Si", 0.0, 0.8333, 0.4202], ["Si", 0.0, 0.3333, 0.4202], ["C", 1.0, 0.5, 0.407], ["C", 0.1667, 0.8333, 0.407], ["C", 0.0, 0.0, 0.407], ["C", 0.1667, 0.3333, 0.407], ["C", 0.3333, 0.6667, 0.407], ["C", 0.3333, 0.1667, 0.407], ["C", 0.5, 0.5, 0.407], ["C", 0.6667, 0.8333, 0.407], ["C", 0.5, 1.0, 0.407], ["C", 0.6667, 0.3333, 0.407], ["C", 0.8333, 0.6667, 0.407], ["C", 0.8333, 0.1667, 0.407], ["Si", 1.0, 0.5, 0.3669], ["Si", 0.1667, 0.8333, 0.3669], ["Si", 0.0, 0.0, 0.3669], ["Si", 0.1667, 0.3333, 0.3669], ["Si", 0.3333, 0.6667, 0.3669], ["Si", 0.3333, 0.1667, 0.3669], ["Si", 0.5, 0.5, 0.3669], ["Si", 0.6667, 0.8333, 0.3669], ["Si", 0.5, 1.0, 0.3669], ["Si", 0.6667, 0.3333, 0.3669], ["Si", 0.8333, 0.6667, 0.3669], ["Si", 0.8333, 0.1667, 0.3669], ["C", 0.1667, 0.6667, 0.3536], ["C", 0.3333, 0.0, 0.3536], ["C", 0.1667, 0.1667, 0.3536], ["C", 0.3333, 0.5, 0.3536], ["C", 0.5, 0.8333, 0.3536], ["C", 0.5, 0.3333, 0.3536], ["C", 0.6667, 0.6667, 0.3536], ["C", 0.8333, 0.0, 0.3536], ["C", 0.6667, 0.1667, 0.3536], ["C", 0.8333, 0.5, 0.3536], ["C", 0.0, 0.8333, 0.3536], ["C", 0.0, 0.3333, 0.3536], ["H", 0.1667, 0.6667, 0.3309], ["H", 0.3333, 0.0, 0.3309], ["H", 0.1667, 0.1667, 0.3309], ["H", 0.3333, 0.5, 0.3309], ["H", 0.5, 0.8333, 0.3309], ["H", 0.5, 0.3333, 0.3309], ["H", 0.6667, 0.6667, 0.3309], ["H", 0.8333, 0.0, 0.3309], ["H", 0.6667, 0.1667, 0.3309], ["H", 0.8333, 0.5, 0.3309], ["H", 0.0, 0.8333, 0.3309], ["H", 0.0, 0.3333, 0.3309], ["Si", 0.0014, 0.5052, 0.9998], ["Si", 0.1694, 0.8367, 0.002], ["Si", 0.0006, 0.9994, 0.9987], ["Si", 0.1639, 0.3338, 0.0003], ["Si", 0.3287, 0.6672, 0.0003], ["Si", 0.3332, 0.1701, 0.0001], ["Si", 0.4958, 0.5021, 0.9972], ["Si", 0.6687, 0.8337, 0.0012], ["Si", 0.5039, 0.9975, 1.0], ["Si", 0.6642, 0.3292, 0.0006], ["Si", 0.833, 0.667, 0.9997], ["Si", 0.8343, 0.167, 0.9995], ["C", 0.1667, 0.6696, 0.0145], ["C", 0.3377, 0.0043, 0.0132], ["C", 0.1653, 0.1667, 0.0128], ["C", 0.3311, 0.5004, 0.0128], ["C", 0.5003, 0.8311, 0.0136], ["C", 0.4992, 0.3362, 0.0127], ["C", 0.6658, 0.6655, 0.0126], ["C", 0.8351, 0.0012, 0.013], ["C", 0.6681, 0.1651, 0.0133], ["C", 0.8312, 0.4998, 0.0131], ["C", 0.9993, 0.8335, 0.0131], ["C", 0.9986, 0.3346, 0.0131], ["Si", 0.1666, 0.6668, 0.0537], ["Si", 0.3347, 0.0012, 0.0532], ["Si", 0.1662, 0.1664, 0.053], ["Si", 0.3333, 0.4999, 0.0528], ["Si", 0.4999, 0.8328, 0.0533], ["Si", 0.4996, 0.3344, 0.0528], ["Si", 0.666, 0.6655, 0.0529], ["Si", 0.8339, 0.0005, 0.0531], ["Si", 0.6671, 0.1661, 0.0532], ["Si", 0.8329, 0.5001, 0.053], ["Si", 0.9993, 0.8332, 0.0532], ["Si", 0.9995, 0.3335, 0.0531], ["C", 0.1667, 0.5, 0.0665], ["C", 0.3333, 0.8333, 0.0665], ["C", 0.1667, 1.0, 0.0665], ["C", 0.3333, 0.3333, 0.0665], ["C", 0.5, 0.6667, 0.0665], ["C", 0.5, 0.1667, 0.0665], ["C", 0.6667, 0.5, 0.0665], ["C", 0.8333, 0.8333, 0.0665], ["C", 0.6667, 1.0, 0.0665], ["C", 0.8333, 0.3333, 0.0665], ["C", 0.0, 0.6667, 0.0665], ["C", 0.0, 0.1667, 0.0665], ["Si", 0.1667, 0.5, 0.1066], ["Si", 0.3333, 0.8333, 0.1066], ["Si", 0.1667, 1.0, 0.1066], ["Si", 0.3333, 0.3333, 0.1066], ["Si", 0.5, 0.6667, 0.1066], ["Si", 0.5, 0.1667, 0.1066], ["Si", 0.6667, 0.5, 0.1066], ["Si", 0.8333, 0.8333, 0.1066], ["Si", 0.6667, 1.0, 0.1066], ["Si", 0.8333, 0.3333, 0.1066], ["Si", 0.0, 0.6667, 0.1066], ["Si", 0.0, 0.1667, 0.1066], ["C", 0.1667, 0.6667, 0.12], ["C", 0.3333, 0.0, 0.12], ["C", 0.1667, 0.1667, 0.12], ["C", 0.3333, 0.5, 0.12], ["C", 0.5, 0.8333, 0.12], ["C", 0.5, 0.3333, 0.12], ["C", 0.6667, 0.6667, 0.12], ["C", 0.8333, 0.0, 0.12], ["C", 0.6667, 0.1667, 0.12], ["C", 0.8333, 0.5, 0.12], ["C", 0.0, 0.8333, 0.12], ["C", 0.0, 0.3333, 0.12], ["Si", 0.1667, 0.6667, 0.1599], ["Si", 0.3333, 0.0, 0.1599], ["Si", 0.1667, 0.1667, 0.1599], ["Si", 0.3333, 0.5, 0.1599], ["Si", 0.5, 0.8333, 0.1599], ["Si", 0.5, 0.3333, 0.1599], ["Si", 0.6667, 0.6667, 0.1599], ["Si", 0.8333, 0.0, 0.1599], ["Si", 0.6667, 0.1667, 0.1599], ["Si", 0.8333, 0.5, 0.1599], ["Si", 0.0, 0.8333, 0.1599], ["Si", 0.0, 0.3333, 0.1599], ["C", 1.0, 0.5, 0.1731], ["C", 0.1667, 0.8333, 0.1731], ["C", 0.0, 0.0, 0.1731], ["C", 0.1667, 0.3333, 0.1731], ["C", 0.3333, 0.6667, 0.1731], ["C", 0.3333, 0.1667, 0.1731], ["C", 0.5, 0.5, 0.1731], ["C", 0.6667, 0.8333, 0.1731], ["C", 0.5, 1.0, 0.1731], ["C", 0.6667, 0.3333, 0.1731], ["C", 0.8333, 0.6667, 0.1731], ["C", 0.8333, 0.1667, 0.1731], ["Si", 1.0, 0.5, 0.2132], ["Si", 0.1667, 0.8333, 0.2132], ["Si", 0.0, 0.0, 0.2132], ["Si", 0.1667, 0.3333, 0.2132], ["Si", 0.3333, 0.6667, 0.2132], ["Si", 0.3333, 0.1667, 0.2132], ["Si", 0.5, 0.5, 0.2132], ["Si", 0.6667, 0.8333, 0.2132], ["Si", 0.5, 1.0, 0.2132], ["Si", 0.6667, 0.3333, 0.2132], ["Si", 0.8333, 0.6667, 0.2132], ["Si", 0.8333, 0.1667, 0.2132], ["C", 0.1667, 0.6667, 0.2266], ["C", 0.3333, 0.0, 0.2266], ["C", 0.1667, 0.1667, 0.2266], ["C", 0.3333, 0.5, 0.2266], ["C", 0.5, 0.8333, 0.2266], ["C", 0.5, 0.3333, 0.2266], ["C", 0.6667, 0.6667, 0.2266], ["C", 0.8333, 0.0, 0.2266], ["C", 0.6667, 0.1667, 0.2266], ["C", 0.8333, 0.5, 0.2266], ["C", 0.0, 0.8333, 0.2266], ["C", 0.0, 0.3333, 0.2266], ["H", 0.1667, 0.6667, 0.2492], ["H", 0.3333, 0.0, 0.2492], ["H", 0.1667, 0.1667, 0.2492], ["H", 0.3333, 0.5, 0.2492], ["H", 0.5, 0.8333, 0.2492], ["H", 0.5, 0.3333, 0.2492], ["H", 0.6667, 0.6667, 0.2492], ["H", 0.8333, 0.0, 0.2492], ["H", 0.6667, 0.1667, 0.2492], ["H", 0.8333, 0.5, 0.2492], ["H", 0.0, 0.8333, 0.2492], ["H", 0.0, 0.3333, 0.2492], ["O", 0.1906, 0.0723, 0.8403], ["Y", 0.1467, 0.9871, 0.8853], ["Y", 0.9866, 0.644, 0.6407], ["O", 0.1478, 0.3545, 0.9048], ["Y", 0.3617, 0.9193, 0.7714], ["O", 0.8342, 0.2427, 0.8987], ["O", 0.329, 0.1727, 0.9647], ["O", 0.5366, 0.0312, 0.6787], ["O", 0.8593, 0.9218, 0.6946], ["Y", 0.0002, 0.2252, 0.8698], ["N", 0.6073, 0.2405, 0.9014], ["O", 0.6762, 0.4714, 0.7714], ["Y", 0.3017, 0.5481, 0.7606], ["O", 0.0773, 0.2355, 0.819], ["O", 0.3334, 0.1679, 0.6148], ["Y", 0.666, 0.559, 0.7324], ["O", 0.9819, 0.0417, 0.8959], ["N", 0.795, 0.9427, 0.7634], ["Y", 0.9971, 0.3563, 0.939], ["O", 0.17, 0.3846, 0.6737], ["O", 0.8306, 0.1218, 0.7111], ["N", 0.5212, 0.719, 0.8275], ["O", 0.4074, 0.1588, 0.769], ["Y", 0.5913, 0.5588, 0.8078], ["Y", 0.7086, 0.9313, 0.8124], ["N", 0.726, 0.3464, 0.6804], ["N", 0.1962, 0.3414, 0.7271], ["Y", 0.3771, 0.4927, 0.6453], ["B", 0.1806, 0.3632, 0.7003], ["B", 0.5663, 0.4, 0.6289], ["O", 0.0864, 0.0791, 0.6718], ["O", 0.9034, 0.6791, 0.7371], ["B", 0.4927, 0.2011, 0.841], ["O", 0.6213, 0.895, 0.9099], ["O", 0.5713, 0.0232, 0.7891], ["Y", 0.2998, 0.3207, 0.9346], ["O", 0.1772, 0.8498, 0.9674], ["B", 0.8251, 0.0322, 0.6904], ["O", 0.8342, 0.6665, 0.9639], ["Y", 0.9558, 0.8409, 0.7767], ["O", 0.3243, 0.6739, 0.9658], ["B", 0.4927, 0.2741, 0.9011], ["O", 0.6538, 0.3145, 0.9663], ["O", 0.8433, 0.1646, 0.964], ["Y", 0.8364, 0.9941, 0.9368], ["Y", 0.6204, 0.2509, 0.7876], ["O", 0.9846, 0.4793, 0.6154], ["Y", 0.7682, 0.8074, 0.6475], ["O", 0.0895, 0.9695, 0.7143], ["Y", 0.9605, 0.1747, 0.7525], ["Y", 0.2907, 0.1629, 0.731], ["O", 0.6575, 0.8424, 0.6143], ["Y", 0.9467, 0.518, 0.7597], ["O", 0.3733, 0.4358, 0.788], ["O", 0.3416, 0.648, 0.6157], ["O", 0.189, 0.9279, 0.8015], ["O", 0.469, 0.0795, 0.8508], ["B", 0.6003, 0.3628, 0.6813], ["O", 0.1136, 0.0977, 0.7656], ["O", 0.1558, 0.3304, 0.9653], ["O", 0.7932, 0.0464, 0.6629], ["Y", 0.1118, 0.6497, 0.8259], ["B", 0.1692, 0.9425, 0.8301], ["O", 0.5367, 0.6976, 0.6634], ["B", 0.7629, 0.3261, 0.9034], ["O", 0.1916, 0.8528, 0.9108], ["O", 0.032, 0.4194, 0.8333], ["O", 0.8397, 0.1774, 0.6143], ["O", 0.7947, 0.7756, 0.8081], ["Y", 0.4468, 0.83, 0.6447], ["N", 0.5325, 0.3939, 0.6579], ["Y", 0.0232, 0.6912, 0.9396], ["O", 0.9957, 0.0008, 0.6162], ["Y", 0.4927, 0.7116, 0.9403], ["O", 0.7793, 0.0753, 0.8479], ["N", 0.3788, 0.9899, 0.7215], ["N", 0.0091, 0.5217, 0.9644], ["O", 0.1676, 0.6508, 0.7414], ["Y", 0.1305, 0.7885, 0.7109], ["B", 0.4114, 0.7121, 0.8136], ["Y", 0.0159, 0.1877, 0.6403], ["O", 0.9722, 0.6433, 0.7952], ["O", 0.6751, 0.8352, 0.966], ["B", 0.0589, 0.349, 0.8116], ["O", 0.1211, 0.8302, 0.849], ["B", 0.6765, 0.8201, 0.7554], ["O", 0.9844, 0.8114, 0.6722], ["Y", 0.6497, 0.1842, 0.7157], ["O", 0.7896, 0.2817, 0.7538], ["N", 0.282, 0.8525, 0.6738], ["Y", 0.2656, 0.2105, 0.8016], ["Y", 0.21, 0.9946, 0.6439], ["O", 0.1878, 0.3426, 0.6144], ["O", 0.8263, 0.6739, 0.6165], ["O", 0.059, 0.3858, 0.7827], ["Y", 0.6263, 0.0483, 0.8806], ["O", 0.8496, 0.468, 0.9113], ["N", 0.155, 0.8147, 0.6168], ["Y", 0.6675, 0.4743, 0.9408], ["O", 0.5099, 0.0148, 0.6159], ["O", 0.5069, 0.9862, 0.9655], ["B", 0.0094, 0.9534, 0.6893], ["O", 0.5093, 0.409, 0.9046], ["Y", 0.6849, 0.1894, 0.6437], ["B", 0.3949, 0.9561, 0.6922], ["O", 0.519, 0.4808, 0.6125], ["N", 0.3046, 0.7059, 0.7972], ["O", 0.5304, 0.3388, 0.7097], ["N", 0.5634, 0.6864, 0.7505], ["O", 0.9954, 0.995, 0.964], ["N", 0.4901, 0.5077, 0.96], ["Y", 0.3561, 0.0109, 0.942], ["O", 0.6456, 0.344, 0.6151], ["O", 0.3469, 0.1608, 0.9042], ["N", 0.5195, 0.3158, 0.8255]]}, "definitions": "The barrier for holes is the channel's valence edge less the insulator's, and that for electrons is the insulator's conduction edge less the channel's. By our own rule, the glass's valence edge passes over one filled level for every 20 anions, which in oxides usually puts it 0.2 to 0.7 eV under the highest, and with nitrogen can put it further. Its conduction edge passes over up to as many empty levels that are spread over fewer than ten atoms.", "run_times": ["r²SCAN and HSE06 on the channel's crystal (8 atoms): 8 s on 16 vCPUs (Intel Xeon).", "melt, quench and vibrations of the glass with PET-MAD, 6 runs (111 atoms): 1,964 to 2,758 s each on 4 vCPUs (AMD EPYC).", "r²SCAN relaxation of the glass in the DFT code, 6 runs (111 atoms): 169 to 713 s each on 16 vCPUs (Intel Xeon).", "levels of the glass in the DFT code, once with HSE06 and twice with dielectric-dependent PBE0, 6 runs (111 atoms): 288 to 372 s each on 16 vCPUs (Intel Xeon).", "melt and quench of the insulator on the channel with PET-MAD, 10 runs (283 atoms): 841 to 4,399 s each on 16 vCPUs (AMD EPYC, Intel Xeon).", "r²SCAN relaxation of the stack in the DFT code, 10 runs (379 atoms): 277 to 618 s each on 16 vCPUs (Intel Xeon)."]}